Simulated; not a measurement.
{"formula": "Na2YCdF8", "space_group": "Pmmm", "property": "band gap", "method": {"name": "HSE06, without phonons or spin–orbit coupling", "program": "The DFT code, with its own PAW data", "known_error": "We have no test on such magnets, and in our tests on 44 magnetic insulators of 3d metals HSE06 missed the measured gap by 0.7 eV on average."}, "notes": ["The remaining notes are on the crystal's structure and ground state.", "r²SCAN can give a metal moments that are too large, or that the real one lacks, and can choose the wrong order."], "caution": "The crystal's structure or ground state is in some doubt; see the notes after the results.", "values": {"band_gap_eV": 0.11, "gap_type": null, "least_direct_gap_eV": null, "sizes_of_the_largest_moments_within_atomic_spheres_μB": {"F": 0.31, "Cd": 0.1}}, "structure": {"cell": {"a": 3.771, "b": 5.398, "c": 7.609}, "sites": [["Na", "2q", 0, 0, 0.253], ["Y", "1f", 0.5, 0.5, 0], ["Cd", "1h", 0.5, 0.5, 0.5], ["F", "2m", 0, 0.2645, 0], ["F", "2n", 0, 0.2649, 0.5], ["F", "4v", 0.5, 0.2634, 0.2472]], "relaxed_in": "r²SCAN", "starting_structure": "a calculated one from the Alexandria database"}, "ground_state": {"method": "r²SCAN", "program": "dft", "energy_above_hull_meV_per_atom": 56, "band_gap_eV": 0.0, "magnetic_order": "ferromagnetic", "kind_of_order_is_decided_in_this_method": false}, "notes_on_the_results": {"notes": ["By itself the majority spin has a gap of 7.52 eV, and the minority spin one of 0.11.", "The band edges were sought over the whole zone, but the least direct gap wasn't.", "HSE06's state is the lowest that the DFT code found in a search among other orbitals, spin states and valences, in the ground state's cell and magnetic order.", "It lies 0.4 meV per atom below the state that HSE06 reaches without a search, which has no gap.", "So the result hangs on a very small difference in energy.", "Its electrons have less symmetry than the structure, which wasn't relaxed in that state.", "A distortion would probably widen the gap.", "The search can miss a lower state, and doesn't try orders of the charges or orbitals that need a larger cell.", "The gap is from a k-mesh of 108 points, and is 7% wider on one of 256.", "The remaining notes are on the crystal's structure and ground state.", "The magnetic order is undecided, since the lowest states are too close to rank with confidence.", "The ground state's Fermi level lies about 0.2 eV below a gap of about 6.0 eV, with 1 hole between them for every 12 atoms. The crystal's carriers and moments are those of holes in its anions' p bands. A functional without exact exchange spreads such holes too far, and so can a hybrid on the same symmetric structure. A real crystal would probably trap them, on single anions or in bonds between two, and not be a magnetic metal."]}, "run_times": {"this_property": ["HSE06 single point (12 atoms, 108 k-points, spin-polarised): 72 s on 16 vCPUs (Intel Xeon).", "HSE06 search for a lower state of the electrons (12 atoms, 108 k-points, spin-polarised): 11 min on 16 vCPUs (Intel Xeon).", "HSE06 single point with a search for the band edges (12 atoms, 108 k-points, spin-polarised): 39 s on 16 vCPUs (Intel Xeon).", "HSE06 single point with a search for the band edges, on a denser k-mesh (12 atoms, 256 k-points, spin-polarised): 2.0 min on 16 vCPUs (Intel Xeon).", "Together these used 4.0 vCPU-hours."]}}